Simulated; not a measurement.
{"formula": "CeFe4P12", "space_group": "Im-3", "property": "the f ion's valence, multiplet and levels, and the gap that they leave", "method": {"name": "the Hubbard-I limit, starting from the crystal as relaxed in r²SCAN", "program": "Elk 10.2.4; Quantum ESPRESSO 7.5 for the free ion's tabulated level and orbital", "run_in": "PBEsol", "as_run": ["Hubbard-I limit, from all-electron PBEsol without spin in Elk, with Ce's 4f electrons held in its core. The model omits their mixing with the bands, and their crystal field. The count is changed on every Ce at once, so a dilute one's levels may differ."], "by_quantity": ["band gap: PBEsol with Hubbard-I f levels", "effective moment of the f ion: the free ion's multiplets, at 300 K", "position of the lowest empty 4f level, valence of the f ion: Hubbard-I limit"], "in_general": "All-electron PBEsol holds the f electrons in the core. Half an electron more or fewer gives the energy to gain or lose one. The free ion's multiplets are added, scaled to the lanthanides' measured spectra and ionisation energies (NIST). Mixing, crystal field and relaxation are left out. The loss energy is within 0.4 eV of EuO's and Ce₂O₃'s measured gaps, the gain energy 1 eV under Eu₂O₃'s (arXiv:1203.6771, cond-mat/0503667). Elk gives the crystal's levels, Quantum ESPRESSO the free ion's level and orbital, and TRIQS its multiplets. Our own scripts integrate the orbital's repulsion, add these up and choose the valence.", "caveats": ["The f level, and any gap that it sets, moves by about 0.3 eV with the size of the sphere in which the f electrons are held."]}, "notes": ["Hubbard-I limit, from all-electron PBEsol without spin in Elk, with Ce's 4f electrons held in its core. The model omits their mixing with the bands, and their crystal field. The count is changed on every Ce at once, so a dilute one's levels may differ."], "structure": {"cell": {"a": 7.761}, "sites": [["Ce", "2a", 0, 0, 0], ["Fe", "8c", 0.25, 0.25, 0.25], ["P", "24g", 0, 0.151, 0.3513]], "relaxed_in": "r²SCAN", "starting_structure": "a calculated one from the Materials Project"}, "values": {"f_ion's_valence_in_the_Hubbard-I_limit": 3, "energy_to_lift_an_f_electron_into_the_empty_bands_in_the_Hubbard-I_limit_in_eV": 1.5, "energy_to_bring_an_electron_from_the_filled_bands_into_the_f_shell_in_the_Hubbard-I_limit_in_eV": 4.3, "gap_in_the_Hubbard-I_limit_where_it_is_zero_or_a_4f_level_sets_it_in_eV": 0, "PBEsol_gap_of_the_bands_other_than_f_at_the_valence_in_the_Hubbard-I_limit_in_eV": 0, "free_f_ion's_effective_moment_at_300_K_in_μB": 2.6}, "notes_on_the_results": {"notes": ["Ce is trivalent here, with one 4f electron. For each Ce, it would cost 1.5 eV to lift one into the empty bands and 4.3 eV to bring one in from the filled bands.", "With trivalent Ce, the other bands are metallic in PBEsol, and the 4f levels lie those distances below and above the Fermi level.", "Before rounding, the two costs add up to 5.7 eV. Of that, −0.7 eV comes from Hund's rules and spin–orbit coupling. The other 6.4 eV is mostly the screened repulsion U between evenly spread 4f electrons, and partly the Fermi level's shift as the other bands fill or empty.", "The free ion's ground multiplet is ²F5/2, with g = 0.86 and a saturated moment of 2.1 μB, and the next lies 275 meV higher. Its effective moment at 300 K is 2.6 μB.", "Leaving the ion in an excited multiplet gives further strong peaks, which cost up to 2.2 eV more in inverse photoemission.", "In a metal, cerium's 4f electron mixes with the bands, which screens its moment, the more so the shallower its level lies."]}, "run_times": {"this_calculation": ["Elk, PBEsol all-electron ground state with f electrons in the core, 3 runs (17 atoms): 75 s to 1.7 min each on 16 vCPUs (Intel Xeon), summing to 4.4 min."]}}